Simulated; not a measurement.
{"title": "GeCl₂ leaving (*Ge)(*Si)GeCl₂, on Si₀.₅Ge₀.₅(100)-(2×1), with one Cl on each dimer atom (after 1 Cl₂), at site 5", "sort": "desorption of a product", "process": "chemical etching, by neutral molecules or atoms in a vacuum, with no ions, light or solvent", "equation": "(*Ge)(*Si)GeCl₂ → the surface without it + GeCl₂(g)", "notation": "A star marks an atom that is bound to the rest of the solid, a dot a dangling bond, and (g) one molecule or atom in the gas.", "surface": "Si₀.₅Ge₀.₅(100)-(2×1), with one Cl on each dimer atom. The surface had already been through (*Ge)(*Si)(*SiCl)GeCl + Cl₂(g) → (*Ge)(*Si)GeCl₂ + *SiCl₂. Each earlier step gave the lowest such product that a search found, whatever its barrier.", "series": [{"series": "A surface atom desorbs with its end groups (the atom's end groups: Cl₂; the atom's bonds to the solid: 2; the earlier steps: 1 × Cl₂; what leaves with it: Cl₂)", "what_changes": "the surface and its site", "here": "Si₀.₅Ge₀.₅(100)-(2×1), with one Cl on each dimer atom; site 5; (*Ge)(*Si)GeCl₂"}, {"series": "A surface atom desorbs with its end groups (the surface: Si₀.₅Ge₀.₅(100)-(2×1), with one X on each dimer atom; the site: atom 54, (*Ge)(*Si)GeX₂; the atom's end groups: X₂; the atom's bonds to the solid: 2; the earlier steps: 1 × X₂; what leaves with it: X₂)", "what_changes": "the halogen X", "here": "Cl"}], "method": {"slab": "The slab was cut from the bulk crystal, with 7 atomic layers and an H-capped back. The lowest 2 layers and their H are held. For this record DFT relaxed all but the 32 held atoms of the slab's 82 (Ge₂₈Si₂₈H₁₆Cl₁₀), in a periodic cell of 11.07 by 11.07 Å at 90° (1.22 nm²) that is 27.5 Å high. The cell's sides and the held atoms' places were set beforehand, with our DFT code, another plane-wave PAW code.", "dft": "Plane-wave PAW DFT in VASP 6.6.1, with a cutoff of 500 eV, a 2×2 mesh of k-points shifted from Γ by 0.5 and 0.5 of a step, Gaussian smearing of 0.01 eV and a dipole correction. Each gas is one molecule in a box, at the same cutoff. The PAW datasets are VASP's Cl_h, Ge_GW, Ge_d, H_GW and Si, whose projectors are applied in real space on slabs. Of an element's two, the one with the d shell as valence is for its atoms in the bonds that the search named, those that leave, those bound to N, O or F before the step, and a gas's. Structures were converged on r²SCAN+rVV10's own forces, to 0.03 eV/Å unless a doubt says otherwise, by our optimiser, in which a learned potential only chooses the next point. Each energy is then a single point from a fresh start, with its total moment held at a whole number. Where a closed shell on a slab had orbitals that polarise easily, or a narrow gap, a start with opposed moments was tried too, and a triplet if that won, if the gap was narrow or, in r²SCAN+rVV10, if one atom had filled and empty levels close together. A molecule with a small gap was tried at other total moments. Other methods began from r²SCAN+rVV10's moments, and on a slab kept an open shell's total. The lowest state is given, and that search can miss a lower one. The values in HSE06-D3(BJ), rev-vdW-DF2 and RPBE are such single points on r²SCAN+rVV10's structures, and not those methods' own minima or saddles. RPBE has no dispersion term, so can put a state that dispersion binds, as it does a large adsorbed molecule, far too high. Short launches in RPBE start each run, seed its spins, and print the charges of r²SCAN+rVV10's orbitals, which they then hold still. Their energies and forces, of which VASP can warn, aren't used. HSE06's exact exchange is on VASP's coarser grid (PRECFOCK = Fast), which by an estimate puts about 1% of such cases off by 0.02 to 0.05 eV, or over 10% of a small value.", "search": "Paths were searched with the potential PET-MAD (PET-MAD-S 1.6, learned from r²SCAN without spin), with D3(BJ) added. From 2 choices of reacting atoms it relaxed 283 poses with the bonds half made, tried to climb from 3 of them to saddles, and drove the bonds from 30 other starts, and found 28 paths, repeats included. The choices were of these sorts: directly; with its two neighbours drawn together. 4 of the lowest paths were then tried in DFT. A path, or another reaction altogether, may exist. Beside those counts, a second search from 23 new starts, with another learned potential, offered DFT two further paths. The lowest product was also sought by a second search, from new starts.", "zero_point_terms": "They are harmonic, from the vibrations of 11 atoms at and around the reacting bonds, with all the others held. DFT's are from central differences of 0.03 Å, which soften the turning of an X–H, so that a free H₂'s or HF's reads up to about 200i cm⁻¹. "}, "known_errors": ["Against seven measured activation energies of eliminations from silanes, halodisilanes and germanes in the gas, r²SCAN+rVV10 with zero-point terms was off by 0.18 eV on average (8%), and missed our mark on the changes between like reactions (0.28 eV off, or about 100% of their mean size). On those molecules ωB97M-V (7%) and CCSD(T) (5%) met our marks. Taking SiF₂, SiCl₂, GeCl₂ or GeBr₂ out of a whole dimer on a perfect (100) terrace needed about twice the energy that their measured desorption temperatures imply (2.1 eV or 93% more, for an assumed prefactor of 10¹⁴ per second), which missed our mark, so a real face probably loses them by another route. These checks, and any counts of repeated searches, are from calculations in our DFT code, another code. The quickest 26 of 28 steps that were searched afresh in both codes had the same sort of outcome, though in one a search found only a part of the path. Their r²SCAN+rVV10 barriers and other energies differed by a mean 0.018 eV (under 2%), and by at most 0.05 eV but for two reaction energies (0.13 and 0.28 eV), whose searches probably found different products. The other 2 weren't compared.", "In a random 44 steps with a whole barrier, a harder search from another seed moved that by a mean 0.04 eV (3%), and lowered no highest saddle by over 0.05 eV, but in two it found only a barrier 0.3 or 0.5 eV (5 or 48%) higher. Of eight with a partial or stray path, it lowered one by 1.05 eV (75% of those barriers' mean). Of 11 with no barrier, it gave a saddle in one. ", "Energies are electronic ones, extrapolated to no smearing, with no zero-point, thermal or entropy terms and no spin–orbit coupling. They hold for this slab and coverage, and the slab's size wasn't varied for this case.", "A surface that earlier steps prepared may not be in its lowest form. "], "doubts": ["The alloy is one random arrangement, with each layer half Ge and every dimer Si–Ge, whereas Ge gathers at a real face.", "Some of these results are doubtful; see the notes after them."], "reacting_bonds": {"mechanism_searched": "The reacting Ge atom and its Cl₂ are drawn away from every atom that holds them.", "where_the_product's_search_began": "with its two neighbours drawn together", "bonds_to_break": ["Ge54–Si43", "Ge54–Ge46"], "pairs_that_the_search_drew_together": ["Si43–Ge46"]}, "outcome": "No path for this step was found, so the barrier is unknown. The search ended thus: “The search hadn't ended after 200 DFT calculations.” The product is the lowest that a separate search with the potential found, relaxed by DFT.", "values": [{"quantity": "barrier", "definition": "No path was found.", "eV": null}, {"quantity": "reaction energy", "definition": "The energy of the products apart less that of the surface before the step. It's negative where the step releases energy. The surface after is the lowest of 2 relaxed forms.", "eV": {"r²SCAN+rVV10": 0.97, "HSE06-D3(BJ)": 1.19, "rev-vdW-DF2": 0.52, "RPBE": -1.04}, "agreement": "The slab's 3 methods with dispersion agree on the sign, and span 0.67 eV, or 69% of r²SCAN+rVV10's value. RPBE, without dispersion, has the opposite sign to r²SCAN+rVV10.", "zero_point_term_to_add_eV": {"r²SCAN+rVV10": -0.07}}], "states": {"about": "All of these are r²SCAN+rVV10's, unless a key names another method. An atom's number is its place in the cell, and a bonded neighbour is any atom within about 1.3 times the sum of the covalent radii, which at a saddle can be a mere contact. Energies count from the surface before the step, with any arriving gas far away. A slab's gap and edges are those of the whole thin slab at its k-points, surface states and underside included, so they aren't the material's own. Those points omit Γ, so they can overstate even the slab's gap, and serve only to compare states. Where a molecule has no bound empty level, its LUMO is a state of its box. The dipole is the whole cell's, and is positive where its positive end is on top. Bader's charges are left out where their basins were doubtful, and on a slab with covalent bonds between like atoms, where their signs can mislead. Hirshfeld's are on another scale, and are usually several times smaller. ", "in_order": [{"state": "the surface before the step", "is": "a minimum", "energy_eV": 0.0, "lengths_Å": {"Ge54–Si43": 2.44, "Ge54–Ge46": 2.52, "Si43–Ge46": 4.0}, "bonded_neighbours_Å": {"Si43": "Si51 2.35, Si35 2.36, Si34 2.42, Ge54 2.44", "Ge46": "Si53 2.41, Ge33 2.43, Ge38 2.49, Ge54 2.52", "Ge54": "Cl81 2.18, Cl78 2.27, Si43 2.44, Ge46 2.52"}, "hirshfeld_charges_e": {"Si43": 0.0, "Ge46": -0.01, "Ge54": 0.22}, "gap_eV": {"r²SCAN+rVV10": 1.42, "HSE06-D3(BJ)": 1.84}, "band_edges_from_the_vacuum_eV": {"r²SCAN+rVV10": {"highest_filled": -6.28, "lowest_empty": -4.86}, "HSE06-D3(BJ)": {"highest_filled": -6.57, "lowest_empty": -4.72}}, "dipole_e_Å": -0.9}, {"state": "the surface after the step", "is": "a minimum", "lengths_Å": {"Si43–Ge46": 3.1}, "bonded_neighbours_Å": {"Si43": "Si35 2.37, Si34 2.38, Si51 2.44", "Ge46": "Ge38 2.45, Ge33 2.46, Si53 2.52"}, "hirshfeld_charges_e": {"Si43": 0.02, "Ge46": 0.01}, "gap_eV": {"r²SCAN+rVV10": 0.73, "HSE06-D3(BJ)": 1.09}, "band_edges_from_the_vacuum_eV": {"r²SCAN+rVV10": {"highest_filled": -6.33, "lowest_empty": -5.6}, "HSE06-D3(BJ)": {"highest_filled": -6.59, "lowest_empty": -5.51}}, "dipole_e_Å": -0.84}, {"state": "the leaving gas", "is": "a molecule of GeCl₂", "bonded_neighbours_Å": {"Ge54": "Cl78 2.18, Cl81 2.18"}, "hirshfeld_charges_e": {"Ge54": 0.36}, "homo_lumo_gap_eV": {"r²SCAN+rVV10": 3.6, "HSE06-D3(BJ)": 4.35}}]}, "structures": {"about": "Positions in Å of the reacting groups and the atoms that hold them, with the vacuum along +z. The minima and saddles are r²SCAN+rVV10's. The slab is periodic in its plane, so two bonded atoms may be printed a cell apart.", "the surface before the step": "Ge33 2.72 5.45 12.51; Si34 5.53 8.34 12.67; Si35 2.72 11.05 12.40; Ge38 0.11 8.31 12.48; Si43 4.09 9.84 13.91; Ge46 1.42 6.86 14.02; Si51 4.96 11.61 15.18; Si53 -0.49 6.00 15.19; Ge54 3.08 8.18 15.39; Cl78 5.24 8.05 16.06; Cl81 2.43 7.61 17.40", "the surface after the step": "Ge33 2.73 5.51 12.58; Si34 5.52 8.29 12.62; Si35 2.71 10.98 12.40; Ge38 0.06 8.37 12.40; Si43 3.84 9.46 13.83; Ge46 1.65 7.28 13.92; Si51 4.82 11.29 15.13; Si53 -0.29 6.22 15.14"}, "notes_on_the_results": {"doubts": ["The layer is crowded, with a Cl of the reacting atom 3.04 Å from another atom's, and the energies include that strain or its relief."]}, "run_times": ["search for the lowest product with the learned potential PET-MAD and D3(BJ), 2 runs (82 atoms): 81 to 259 s each on 16 vCPUs (AMD EPYC, Intel Xeon).", "r²SCAN+rVV10 relaxation in VASP, with the learned potential PET-MAD choosing the steps (80 atoms): 689 s on 16 vCPUs (AMD EPYC).", "r²SCAN+rVV10 single point in VASP, after a rough start in RPBE, 13 runs (79 to 82 atoms): 258 to 2,996 s each on 32 vCPUs (AMD EPYC).", "r²SCAN+rVV10 relaxation of a molecule in VASP, with the learned potential PET-MAD choosing the steps, 2 runs (2 to 3 atoms): 92 to 125 s each on 8 vCPUs (AMD EPYC, Intel Xeon).", "r²SCAN+rVV10 single point of a molecule in VASP, after a rough start in RPBE, 2 runs (2 to 3 atoms): 130 to 167 s each on 8 vCPUs (AMD EPYC, Intel Xeon).", "r²SCAN+rVV10 relaxation in VASP, with the learned potential PET-MAD choosing the steps, 10 runs (79 to 82 atoms): 465 to 1,332 s each on 32 vCPUs (AMD EPYC, Intel Xeon).", "relaxations with the learned potential PET-MAD and D3(BJ) (82 atoms): 155 s on 8 vCPUs (AMD EPYC).", "search for the step's paths with the learned potential PET-MAD and D3(BJ), 2 runs (82 atoms): 572 to 1,207 s each on 16 vCPUs (AMD EPYC).", "starts for a second search with the learned potential PET-MAD and D3(BJ), 2 runs (82 atoms): 142 to 207 s each on 8 vCPUs (AMD EPYC).", "searches for saddles and their ends with a learned potential, and not DFT, 2 runs (82 atoms): 12 to 37 s each on one shared H100.", "single points on a second search's paths with the learned potential PET-MAD and D3(BJ), 2 runs (82 atoms): 55 to 64 s each on 4 vCPUs (AMD EPYC).", "r²SCAN+rVV10 search for saddles and their ends in VASP, with the learned potential PET-MAD choosing the steps, 2 runs (82 atoms): 75,888 to 86,805 s each on 32 vCPUs (AMD EPYC, Intel Xeon).", "first guesses at the step's saddles with the learned potential PET-MAD and D3(BJ) (82 atoms): 165 s on 16 vCPUs (AMD EPYC).", "relaxations with a learned potential, and not DFT (79 atoms): 6 s on one shared H100.", "checks of the proposed structures with the learned potential PET-MAD and D3(BJ) (82 atoms): 21 s on 8 vCPUs (AMD EPYC).", "rev-vdW-DF2 single point of a molecule in VASP, after a rough start in RPBE (3 atoms): 93 s on 8 vCPUs (AMD EPYC).", "RPBE single point of a molecule in VASP, after a rough start in RPBE (3 atoms): 80 s on 8 vCPUs (AMD EPYC).", "HSE06-D3(BJ) single point of a molecule in VASP, after a rough start in RPBE (3 atoms): 49 s on 8 vCPUs (AMD EPYC).", "rev-vdW-DF2 single point in VASP, after a rough start in RPBE, 4 runs (79 to 82 atoms): 236 to 791 s each on 16 vCPUs (AMD EPYC, Intel Xeon).", "RPBE single point in VASP, after a rough start in RPBE, 4 runs (79 to 82 atoms): 213 to 592 s each on 16 vCPUs (AMD EPYC, Intel Xeon).", "HSE06-D3(BJ) single point in VASP, after a rough start in RPBE, 4 runs (79 to 82 atoms): 597 to 5,551 s each on 32 vCPUs (AMD EPYC, Intel Xeon).", "r²SCAN+rVV10 force constants by finite differences in VASP, 4 runs (79 to 82 atoms): 3,864 to 5,492 s each on 32 vCPUs (AMD EPYC, Intel Xeon).", "r²SCAN+rVV10 force constants by finite differences in VASP (3 atoms): 481 s on 8 vCPUs (AMD EPYC)."]}